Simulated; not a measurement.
{"formula": "Ca4ScHf3As8", "space_group": "R-3m", "property": "plasma frequency and Fermi velocity", "method": {"name": "r²SCAN", "program": "The DFT code and BoltzTraP2 26.3.1", "known_error": "In our tests on 28 metals, its plasma frequencies missed the measured ones by 13% in the median and were mostly too high, most of all in the magnets Fe and FeSn, at 1.7 and 2.6 times the measured."}, "notes": ["BoltzTraP2 interpolated the bands from 80 irreducible k-points. The sums over the Fermi surface are at 300 K, without spin–orbit coupling. The plasma frequency is Drude's, unscreened. All electrons are taken to have one mean free path λ, which isn't calculated. Correlations that make electrons heavier are left out."], "structure": {"cell": {"a": 7.902, "c": 20.319}, "sites": [["Ca", "3a", 0, 0, 0], ["Ca", "9e", 0.5, 0, 0], ["Sc", "3b", 0, 0, 0.5], ["Hf", "9d", 0.5, 0, 0.5], ["As", "6c", 0, 0, 0.2411], ["As", "18h", 0.1652, 0.8348, 0.0923]], "relaxed_in": "r²SCAN", "starting_structure": "a calculated one from the Alexandria database"}, "values": {"plasma_frequency_eV": 2.53, "rms_fermi_velocity_1e5_m_per_s": 5.66, "resistivity_times_mean_free_path_1e-16_ohm_m2": 45.7, "lowest_plasma_frequency_eV": 1.99, "highest_plasma_frequency_eV": 2.76, "resistivity_times_mean_free_path_along_best_axis_1e-16_ohm_m2": 37.7, "resistivity_times_mean_free_path_along_worst_axis_1e-16_ohm_m2": 79.7}, "ground_state": {"method": "r²SCAN", "program": "dft", "energy_above_hull_meV_per_atom": 10, "magnetic_order": "none"}, "notes_on_the_results": {"notes": ["The plasma frequency is 2.76 eV in the ab plane and 1.99 along c, with a root mean square of 2.53. On their own k-mesh, these sums have 0.18 states per eV and atom at the Fermi level.", "The resistivity times λ is 37.7 × 10⁻¹⁶ Ω m² in the ab plane and 79.7 along c, with a harmonic mean of 45.7."]}, "run_times": {"this_property": ["r²SCAN single point with band energies, 3 runs (16 atoms, 5×5×5 k-mesh): from 8 s (bands at 32 k-points) to 57 s (bands at 320 k-points) on 16 vCPUs, summing to 1.7 min.", "BoltzTraP2, band interpolation and Boltzmann transport, 2 runs (16 atoms): 5 s (4 bands, 32 irreducible k-points) and 7 s (5 bands, 80 irreducible k-points) on 4 vCPUs (Intel Xeon).", "Together these used 29 vCPU-minutes."]}}